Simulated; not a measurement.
{"film": "HfSi", "face": "HfSi(210)", "precursor": "HfF4", "co_reactants": ["SiHCl3", "H2"], "about": "A calculated cycle of thermal atomic layer deposition (ALD), in growth on one face of the film itself, so it says nothing of nucleation on another material. Its values are calculated, and use a measurement only where they say so. The precursor and the process may never have been tried, and volatility wasn't calculated. * marks an adsorbed species, (g) a gas and (s) a solid. Formulas show which atoms are joined, and no multiple bonds.", "caveat": "In rev-vdW-DF2's tests of this slab with Cl, CO and an adatom, a finer k-mesh than the energies' moved an energy of adsorption by up to 0.004 eV (0.2%), a wider cell (where the site was the same) by 0.009 eV (0.5%), and more held layers by 0.07 eV (4.1%), where the percentages are of those energies' mean size.", "series": ["Thermal ALD on HfSi(210) with SiHCl3 and then H2, in which the metal's precursor changes", "Thermal ALD on HfSi(210) from HfF4, in which the co-reactant changes", "Thermal ALD from HfF4 and SiHCl3 and then H2, in which the film or its face changes"], "conditions": "HfF4 at 10 Pa for 2 s, then SiHCl3 at 100 Pa for 10 s, then H2 at 100 Pa for 10 s, each followed by 5 s in vacuum. Single HfF4 units are in equilibrium with larger molecules, which are taken to land as such units with no barrier.", "method": {"slab": "The slab was cut from the crystal at rev-vdW-DF2's lattice (a = 6.878, b = 3.778, c = 5.234 Å), and is 6.0 Å thick, with its lowest 42% of atoms held and Si outermost. In rev-vdW-DF2 it had the lowest surface energy of 39 endings of 9 low-index faces that aren't polar, each in its smallest cell, at chemical potentials midway between those of the film's equilibria with its two neighbouring solids.", "dft": "Plane-wave PAW DFT in our DFT code. Each adsorbed fragment and each step was calculated alone on a slab about 11 to 14 Å wide. Learned potentials proposed poses and paths, and rev-vdW-DF2 gave the structures and the adsorbates' harmonic vibrations. r²SCAN+rVV10, optB88-vdW and RPBE are single points on those. optB88-vdW is close kin to rev-vdW-DF2, so their agreement shows little. RPBE has no dispersion, and can leave a molecule unbound on those structures, which acts as a false barrier to its landing, so its kinetics means little for bulky precursors.", "network": "The steps were listed by rule: the loss of each ligand, the scissions of small fragments, chosen transfers of H and of ligands, and the ways to volatile products. A step outside that list may be faster. A metal complex or silane that any of our cycles doses is taken only in the pose in which it lands, even where a step makes it on the face. Some have a form that is lower by 0.2 to about 2 eV, so such a step can be far too slow.", "rates": "Harmonic transition-state theory, on the adsorbates' own modes less a saddle's lowest, with those under 50 cm⁻¹ raised to that, and ideal gases with their full entropy. There's no tunnelling, and equivalent paths count once. Diffusion and a molecule's landing in its adsorbed state are assumed to have no barrier. An atom joins or leaves a solid, with no barrier, as a bare adatom. On a flat face a lone one usually lies well above the solid, so the last ligand may leave more easily at a real step or island. A metal atom can also do so with one of the face's O, as at a kink, and in a further run with one halogen. Either can give etching, which may or may not be real. Where DFT's layers of a compound film's own elements, or of Al or Zn, gather into islands, atoms also pass straight between those and the solids, which can speed etching as well as growth, though a step's values are a lone adatom's. Other atoms first have to leave theirs.", "simulation": "Our own mean-field rate equations, with 15 sites a nm² and nothing fitted to measurements, ran from the clean face for up to 100 cycles. Residues can go on building up for thousands, so even a growth that isn't marked as still changing may later fall, or stop. By-products never return, one with a metal, Si or B but no C or H leaves no faster than its vapour pressure in that functional allows (where it isn't also a reactant, and the calculated solids and 100 Pa of O2 can make it up; RPBE's is often many powers of ten above the others', and can give false etching), and the face keeps its structure. In a cycle, residues stay on top and block the face, and a solid that their chemical potentials favour is only noted. The precursor was also run by itself, on the steps that all its cycles on this face share, and once more with its metal's carbides, nitrides, oxides and phosphides free to grow and one atomic layer of the film within reach. Any carbon of its own can also become graphite, with no barrier, in a third such run, and in no other. In those three its own O, and its N except on a nitride, are crowded as its other fragments are. No other solid has a surface of its own, so the model can miss the growth of an oxide that ends a real window. The cycles ended sooner only where they repeated exactly, or were very slow to integrate. Any others are marked as still changing if their deposit varied by over 5% plus 0.005 atoms a nm² in the last 30, unless they swing. A swing's mean can depend on the time steps. The metal and each calculated compound of the film's two elements can grow, with no barrier to nucleation or to mixing, though a bare metal atom reaches a compound only through its pure solid, and one atomic layer of the earlier film can react in each cycle, or in the whole of a reactant's run by itself. Many windows rest on that depth. Si or B that nothing takes up stays adsorbed, so its dose limits itself by assumption. Bare foreign adatoms that are under 1e-20 a site name no solid, unless the face also holds islands of them, or bare carbon chains.", "crowding": "A fragment's binding weakens as in DFT's layers of it, or of one with the same two or more atoms other than H, and steeply beyond the densest, which a small cell can make too sharp for a large ligand. Any other, and NH3, is raised by the layer's spreading pressure times its van der Waals footprint, and if it's volatile by at most its binding. Any attraction in DFT's layers is left out, unless single atoms gather into islands. A gas with a calculated vapour pressure counts as volatile above 1e-4 Pa, a sharp switch that can itself start or stop the growth. Only this cycle's own layers lend their curves, so another cycle on this face may crowd the same fragment differently. A molecule that may lie on top of the layer takes almost no room, so one that evaporates slowly can pile up past a layer. A metal complex's saddle is raised as its reactants are, and any other by the mean of its two sides. There are no hydrogen bonds between unlike species, so NH3 and H2O are hindered too much. In 5678 of our rev-vdW-DF2 calculations of a fragment or a saddle in a layer of another, made after this rule was chosen, the mean rise was 0.52 eV, and 0.80 eV by this rule, whose mean error was 0.50 eV (77% of the rises' mean size). 40% of those layers were of O, CO, Cl or F, and 75% on pure metals. A full layer can jam, since a step's products need their whole size in it, which can give a false lack of growth. Growth can be very sensitive to those sizes: making one residue 7% smaller cut one cycle's a hundredfold, and giving fragments that differ only in H their own sizes, in place of one, moved some onsets by over 200 K, in several functionals alike. The model also assumes that H crowds only H, that bare metal atoms crowd only each other, that a co-reactant's own O, N, halogen, Si, B, Al or Zn species crowd only each other (but for O beside a halide or oxide precursor), and that all the rest crowd each other. In DFT's layers those groups do crowd each other. The assumption stands in for a real layer's defects and for reactions on top of it, so the groups' amounts can add up to more than a real face holds. One further run has a single group."}, "checks_against_measurements": ["This model missed our pass mark against published processes (70% of each outcome right, and temperatures within 50 K, better than guessing their median and 75% in order). So did an earlier version, whose cases guided its changes. It ran at its own doses, on flat faces, and is fitted to no case, but wasn't built blind to any. Growth counted, self-limited or not, at any temperature that the paper tried, unless one foreign solid stayed favoured. The figures are rev-vdW-DF2's. Its new cases are too few for a pass. Of 6 processes that grew the metal, it grew it in 3, but all of those are just old cases with one more dose. In 6 that grew an oxide or a nitride, it grew no metal, but nothing else either. For 7 precursors, its temperatures of decomposition were a mean 219 K from the published ones (42% of the absolute temperature; +162 K with its sign), or 120 K (23%; +40 K) if their carbon can become graphite, against 85 K for guessing their median. Many of the published ones are only upper bounds, and one is disputed. On the old cases, which are no test of the changes, it grew the metal in 19 of the 24 that did (RPBE in 4, and rev-vdW-DF2 in 2 if every adsorbate crowds every other), and wrongly in 3 of the 11 that didn't. It was off by 78 K (16%; +58 K) in 18 lowest reported temperatures of growth, against 47 K for guessing, and by 267 K (50%; +255 K) in 8 of decomposition, or 126 K (24%; +37 K) with graphite, against 86 K. Temperatures outside 50 to 650 °C count as those ends, and without graphite 9 of the 15 precursors didn't decompose below 650 °C. Most of the processes that grew the metal burn the ligands of Ru, Rh or Ir, and none confirms the model's growth from a chloride, or of a silicide or an aluminide.", "The model also missed our pass mark on published processes for Co, Cu, Ni, Pt, W and four nitrides, with no silicide or aluminide among them. They were listed beforehand, but the model was then changed after runs on closely related cycles, and a few weren't calculated. In rev-vdW-DF2 it grew the metal in 13 of 15 that did (7 if every adsorbate crowds every other, and 4 in RPBE), though two of those were only a Cu precursor's own decomposition. The count stayed at 13 until more of nitrogen's steps were added, which made it 14, but that came after these results had been seen, so the gain is no test. It grew the metal in just 2 of 12 more that had been set aside as poorer tests. It grew a conducting nitride in 2 of 10 that did, and only from 450 °C. Of 28 that gave an oxide, another nitride or nothing, it wrongly grew the conductor in 11 (4 with that crowding), and nothing in 14. With O₂ or O₃ as the only co-reactant, all 12 processes of Co, Cu, Ni and W really gave oxides, but it gave the metal in 7. It was off by a mean 122 K (23% of the absolute temperature; +89 K with its sign) in 11 lowest reported temperatures of growth, most of all on the nitrides, against 79 K for guessing their median. In 11 temperatures of decomposition, many only bounds and none on Cu or Ni, it was off by 264 K (51%; +264 K), or 135 K (26%; +84 K) with graphite, against 66 K. Those figures count as 650 °C the 2 that didn't grow below that, and the 7 that didn't decompose (1 with graphite).", "Against the tabulated enthalpies of 26 whole reactions of 12 precursors (halides, carbonyls and RuO₄), for each molecule of precursor, the mean absolute error was 1.57 eV (47% of the mean size) in rev-vdW-DF2, 1.59 (47%) in r²SCAN+rVV10, 1.94 (57%) in optB88-vdW and 1.76 (52%) in RPBE. Every one was too far uphill in every method, so the methods' spread doesn't show this error. VASP repeated three of them in all but RPBE, and was a further 0.05 to 0.36 eV uphill (2% to 13% of the error). In rev-vdW-DF2, 93 differences between them of over 0.3 eV (5.1 on average) were 15% off, and 95% had the right sign. So rev-vdW-DF2 missed our pass mark (0.5 eV and 15%). For 3 that burn two precursors' ligands, the mean absolute error was 5.53 eV (8.9% of the mean size) in rev-vdW-DF2, 4.46 (7.1%) in r²SCAN+rVV10, 5.67 (9.1%) in optB88-vdW and 4.88 (7.8%) in RPBE. So rev-vdW-DF2 missed our pass mark (the same).", "Against 15 barriers of small molecules on Ru, Rh, Ir and NiAl, derived from measurements (three are those of functionals that match molecular beams, one of them RPBE), the mean absolute error was 0.41 eV (46% of the mean size) in rev-vdW-DF2, 0.50 (55%) in r²SCAN+rVV10, 0.35 (39%) in optB88-vdW and 0.16 (18%) in RPBE. On average rev-vdW-DF2 put the 7 from the gas 0.56 eV (77%) too low, the 5 splittings on the surface 0.29 eV (31%) too low and the 3 recombinations 0.28 eV (22%) too high. In rev-vdW-DF2, 29 differences between them of over 0.2 eV (0.87 on average) were 58% off, and 86% had the right sign. So rev-vdW-DF2 missed our pass mark (0.2 eV and 25%, with differences under 50% off and 85% right in sign). RPBE met it. Trends between faces are barely tested. No measured case had a halogen, a precursor or a large ligand, or was on Mo or a silicide.", "Against 9 binding energies of H, O and small molecules on Ru, Rh and Ir, derived from measurements, the mean absolute error was 0.33 eV (29% of the mean size) in rev-vdW-DF2, 0.49 (43%) in r²SCAN+rVV10, 0.33 (29%) in optB88-vdW and 0.29 (25%) in RPBE. In rev-vdW-DF2, all of them were too strong. RPBE's error is mostly that of NH₃ and two alkanes, which it binds too weakly or not at all. In rev-vdW-DF2, 7 differences between them of over 0.2 eV (0.61 on average) were 25% off, and 100% had the right sign. So rev-vdW-DF2 missed our pass mark (0.2 eV and 25%, with differences under 50% off and 85% right in sign). Trends between faces are barely tested. No measured case had a halogen, a precursor or a large ligand, or was on Mo or a compound."], "this_network": {"fragments": 48, "steps": {"with a saddle": 62, "with no saddle on their lowest proposed path": 1, "with an estimated top": 1, "dropped, since a fragment of theirs falls apart by itself": 3, "left out for want of a value": 2}, "layers": 9, "left_out": ["SiF* + H* → HF* + Si*", "SiCl* + H* → HCl* + Si*"]}, "how_steps_are_given": "Each functional's list is the reaction energy and the barrier (electronic, in eV), and log10 of the rate constant per second at 200, 300 and 400 °C. All are for the bare face, and count from reactants that lie apart, so crowding changes them. A rate is the constant times each reactant's coverage, and a landing's is for one site at its dose's pressure. The bonds and the prefactor are rev-vdW-DF2's, and the prefactor goes with the electronic barrier at 300 °C. The lists of fastest steps rank only scissions, chosen transfers and desorption, and not additions or most other reverse steps, which may be faster.", "cycle": {"simulation": "rev-vdW-DF2's at 400 °C", "outcome": "no growth of HfSi", "route": "A closed route for one unit of film, which doesn't run at any useful rate. It's pieced together from the commonest steps in any of that simulation's cycles, with a preference for taking up a co-reactant and for ordinary by-products. On balance this route takes up no H2.", "net": {"reaction": "HfF4(g) + 5 SiHCl3(g) → HfSi(s) + 4 SiCl3F(g) + H2(g) + 3 HCl(g)", "electronic energy, and free energy at 200, 300 and 400 °C with each gas at 1 bar, in eV": {"rev-vdW-DF2": [2.12, 1.15, 0.96, 0.77], "r²SCAN+rVV10": [1.89, 0.93, 0.74, 0.55], "optB88-vdW": [2.49, 1.52, 1.33, 1.14], "RPBE": [2.72, 1.76, 1.57, 1.38]}, "agreement": "The functionals agree on the sign at 300 °C, where they differ by up to 0.83 eV, or 72% of its mean size."}, "doses": [{"dose": "HfF4", "sum": "HfF4(g) → HfF4*", "steps": [{"step": "HfF4(g) → HfF4*", "rev-vdW-DF2": [-2.27, 0.0, 3.7, 3.7, 3.6], "r²SCAN+rVV10": [-2.7, 0.0, 3.3, 3.6, 3.6], "optB88-vdW": [-2.35, 0.0, 3.7, 3.7, 3.6], "RPBE": [-1.07, 0.0, 3.7, 3.7, 3.6]}]}, {"dose": "SiHCl3", "sum": "HfF4* + 5 SiHCl3(g) → HfSi(s) + 4 SiCl3F(g) + H2(g) + 3 HCl(g)", "steps": [{"step": "SiHCl3(g) → SiHCl3*", "times": "5", "rev-vdW-DF2": [-1.71, 0.0, 4.8, 4.8, 4.8], "r²SCAN+rVV10": [-1.72, 0.0, 4.8, 4.8, 4.8], "optB88-vdW": [-1.68, 0.0, 4.8, 4.8, 4.8], "RPBE": [-0.52, 0.0, 4.8, 4.8, 4.8]}, {"step": "SiHCl3* → SiCl3* + H*", "times": "5", "rev-vdW-DF2": [-0.38, 0.01, 12.6, 12.6, 12.6], "r²SCAN+rVV10": [-0.31, 0.02, 12.5, 12.5, 12.5], "optB88-vdW": [-0.41, 0.01, 12.6, 12.6, 12.6], "RPBE": [-0.37, 0.01, 12.6, 12.6, 12.6], "bonds_at_the_saddle": "Si–H 1.78 Å", "log10_prefactor": 12.7}, {"step": "HfF4* → HfF3* + F*", "rev-vdW-DF2": [0.42, 0.82, 4.8, 6.3, 7.4], "r²SCAN+rVV10": [0.54, 0.93, 3.5, 5.3, 6.5], "optB88-vdW": [0.43, 0.82, 4.7, 6.3, 7.3], "RPBE": [0.16, 0.47, 8.5, 9.3, 10.0], "bonds_at_the_saddle": "Hf–F 3.46 Å", "log10_prefactor": 13.5}, {"step": "SiCl3* → SiCl2* + Cl*", "rev-vdW-DF2": [-0.35, 0.08, 12.0, 12.1, 12.2], "r²SCAN+rVV10": [-0.3, 0.12, 11.6, 11.8, 12.0], "optB88-vdW": [-0.35, 0.07, 12.1, 12.2, 12.3], "RPBE": [-0.27, 0.07, 12.1, 12.3, 12.3], "bonds_at_the_saddle": "Si–Cl 2.87 Å", "log10_prefactor": 12.8}, {"step": "HfF3* → HfF2* + F*", "rev-vdW-DF2": [0.71, 1.2, 0.0, 2.2, 3.8], "r²SCAN+rVV10": [0.85, 1.37, -1.8, 0.7, 2.5], "optB88-vdW": [0.7, 1.14, 0.6, 2.7, 4.2], "RPBE": [0.82, 1.15, 0.5, 2.7, 4.2], "bonds_at_the_saddle": "Hf–F 2.77 Å", "log10_prefactor": 12.8}, {"step": "SiCl2* → SiCl* + Cl*", "rev-vdW-DF2": [-0.29, 0.1, 11.8, 12.0, 12.1], "r²SCAN+rVV10": [-0.3, 0.17, 11.0, 11.3, 11.5], "optB88-vdW": [-0.36, 0.06, 12.1, 12.3, 12.4], "RPBE": [-0.42, 0.11, 11.7, 11.9, 12.0], "bonds_at_the_saddle": "Si–Cl 2.88 Å", "log10_prefactor": 12.8}, {"step": "HfF2* → HfF* + F*", "rev-vdW-DF2": [0.95, 1.61, -3.4, -0.4, 1.7], "r²SCAN+rVV10": [1.14, 1.83, -5.8, -2.4, 0.0], "optB88-vdW": [0.95, 1.63, -3.6, -0.5, 1.6], "RPBE": [0.63, 1.42, -1.3, 1.3, 3.1], "bonds_at_the_saddle": "Hf–F 4.15 Å", "log10_prefactor": 13.8}, {"step": "SiCl* → Cl* + Si*", "rev-vdW-DF2": [-0.46, 0.15, 11.3, 11.6, 11.8], "r²SCAN+rVV10": [-0.58, 0.17, 11.1, 11.4, 11.6], "optB88-vdW": [-0.44, 0.18, 11.0, 11.3, 11.5], "RPBE": [-0.55, 0.18, 10.9, 11.3, 11.5], "bonds_at_the_saddle": "Si–Cl 2.59 Å", "log10_prefactor": 12.9}, {"step": "HfF* → Hf* + F*", "rev-vdW-DF2": [0.95, 1.52, -4.0, -1.2, 0.8], "r²SCAN+rVV10": [1.1, 1.58, -4.7, -1.7, 0.3], "optB88-vdW": [0.92, 1.44, -3.3, -0.6, 1.3], "RPBE": [1.08, 1.61, -5.0, -2.0, 0.1], "bonds_at_the_saddle": "Hf–F 2.92 Å", "log10_prefactor": 12.1}, {"step": "SiCl3* + F* → SiCl3F*", "times": "4", "note": "Its top isn't a converged saddle, but is held where a learned potential's was. In DFT further bonds parted beyond its top.", "rev-vdW-DF2": [1.81, 1.93, -8.7, -5.1, -2.5], "r²SCAN+rVV10": [1.63, 1.71, -6.4, -3.2, -0.9], "optB88-vdW": [1.82, 1.92, -8.6, -5.0, -2.5], "RPBE": [1.5, 1.56, -4.7, -1.8, 0.3], "log10_prefactor": 11.9}, {"step": "SiCl3F* → SiCl3F(g)", "times": "4", "rev-vdW-DF2": [0.61, 0.61, 10.5, 11.4, 12.0], "r²SCAN+rVV10": [0.65, 0.65, 10.0, 11.0, 11.7], "optB88-vdW": [0.69, 0.69, 9.5, 10.6, 11.4], "RPBE": [-0.18, 0.0, 13.0, 13.1, 13.1], "log10_prefactor": 16.7}, {"step": "Cl* + H* → HCl(g)", "times": "3", "note": "No minimum was found for HCl*, whose pieces stand for it.", "rev-vdW-DF2": [1.99, 1.99, -5.9, -2.2, 0.3], "r²SCAN+rVV10": [2.1, 2.1, -7.0, -3.1, -0.4], "optB88-vdW": [2.07, 2.07, -6.7, -2.9, -0.2], "RPBE": [1.53, 1.53, -0.9, 1.9, 3.8], "log10_prefactor": 15.3}, {"step": "2 H* → H2*", "rev-vdW-DF2": [0.09, 0.67, 6.5, 7.7, 8.6], "r²SCAN+rVV10": [0.1, 0.71, 6.1, 7.4, 8.3], "optB88-vdW": [0.05, 0.66, 6.6, 7.8, 8.6], "RPBE": [-0.03, 0.62, 7.1, 8.2, 9.0], "bonds_at_the_saddle": "H–H 1.29 Å", "log10_prefactor": 13.6}, {"step": "H2* → H2(g)", "rev-vdW-DF2": [0.38, 0.38, 11.0, 11.6, 11.9], "r²SCAN+rVV10": [0.44, 0.44, 10.4, 11.1, 11.5], "optB88-vdW": [0.37, 0.37, 11.2, 11.7, 12.1], "RPBE": [0.18, 0.18, 13.0, 13.1, 13.1], "log10_prefactor": 14.9}, {"step": "Hf* → Hf(s)", "reaction_energy_eV": {"rev-vdW-DF2": -1.46, "r²SCAN+rVV10": -1.71, "optB88-vdW": -1.49, "RPBE": -1.51}}, {"step": "Hf(s) + Si* → HfSi(s)", "reaction_energy_eV": {"rev-vdW-DF2": -1.74, "r²SCAN+rVV10": -1.95, "optB88-vdW": -1.7, "RPBE": -1.73}}]}]}, "competing_reactions": {"fastest_steps_of_each_reactant_and_ligand": {"HfF4*": [{"step": "HfF4* → HfF3* + F*", "values": "as above"}, {"step": "HfF4* + Si* → HfF3* + SiF*", "note": "Its top is the highest of several saddles.", "rev-vdW-DF2": [1.04, 1.21, 0.1, 2.4, 3.9], "r²SCAN+rVV10": [1.27, 1.36, -1.4, 1.1, 2.9], "optB88-vdW": [1.01, 1.17, 0.6, 2.8, 4.3], "RPBE": [0.91, 1.0, 2.3, 4.2, 5.5], "bonds_at_the_saddle": "Hf–F 3.51 Å, F–Si 1.68 Å", "log10_prefactor": 13.0}, {"step": "HfF4* → HfF4(g)", "rev-vdW-DF2": [2.27, 2.27, -6.0, -2.0, 0.8], "r²SCAN+rVV10": [2.7, 2.7, -10.7, -5.8, -2.5], "optB88-vdW": [2.35, 2.35, -6.9, -2.7, 0.2], "RPBE": [1.07, 1.07, 6.8, 8.6, 9.8], "log10_prefactor": 17.9}], "SiHCl3*": [{"step": "SiHCl3* → SiCl3* + H*", "values": "as above"}, {"step": "SiHCl3* → SiHCl2* + Cl*", "rev-vdW-DF2": [-0.91, 0.09, 11.4, 11.5, 11.7], "r²SCAN+rVV10": [-0.88, 0.16, 10.6, 10.9, 11.1], "optB88-vdW": [-1.02, 0.05, 11.8, 11.9, 12.0], "RPBE": [-0.94, 0.07, 11.5, 11.7, 11.8], "bonds_at_the_saddle": "Si–Cl 2.90 Å", "log10_prefactor": 12.3}, {"step": "SiHCl3* → SiHCl3(g)", "rev-vdW-DF2": [1.71, 1.71, -1.2, 1.9, 4.0], "r²SCAN+rVV10": [1.72, 1.72, -1.2, 1.8, 4.0], "optB88-vdW": [1.68, 1.68, -0.9, 2.1, 4.2], "RPBE": [0.52, 0.52, 11.5, 12.4, 12.9], "log10_prefactor": 16.9}], "H2*": [{"step": "H2* → H2(g)", "values": "as above"}, {"step": "H2* → 2 H*", "rev-vdW-DF2": [-0.09, 0.58, 7.4, 8.3, 8.9], "r²SCAN+rVV10": [-0.1, 0.61, 7.2, 8.1, 8.7], "optB88-vdW": [-0.05, 0.62, 7.1, 8.0, 8.7], "RPBE": [0.03, 0.65, 6.7, 7.7, 8.4], "bonds_at_the_saddle": "H–H 1.29 Å", "log10_prefactor": 13.4}, {"step": "H2* + F* → HF* + H*", "rev-vdW-DF2": [1.28, 1.62, -4.4, -1.5, 0.5], "r²SCAN+rVV10": [1.27, 1.67, -5.0, -2.0, 0.1], "optB88-vdW": [1.4, 1.72, -5.5, -2.4, -0.3], "RPBE": [1.32, 1.71, -5.4, -2.3, -0.2], "bonds_at_the_saddle": "H–H 1.35 Å, H–F 1.04 Å", "log10_prefactor": 12.7}]}, "the_precursor_alone": {"about": "One dose and purge of the precursor on the clean face at 400 °C, in rev-vdW-DF2's simulation.", "gases_given_off_less_taken_up_per_nm2": {}, "left_on_each_nm2": {"Si*": 0.06}}, "by_thermodynamics": {"about": "Each reactant's most favourable overall reaction by itself or with the film, whatever its rate, among the calculated solids and this network's gases, by rev-vdW-DF2's free energy at 300 °C.", "HfF4": {"reaction": "HfF4(g) → HfF4(s)", "electronic energy, and free energy at 200, 300 and 400 °C with each gas at 1 bar, in eV": {"rev-vdW-DF2": [-1.99, -0.91, -0.7, -0.5], "r²SCAN+rVV10": [-2.72, -1.64, -1.43, -1.23], "optB88-vdW": [-2.29, -1.21, -1.0, -0.8], "RPBE": [-0.54, 0.53, 0.74, 0.95]}, "agreement": "The functionals disagree on the sign at 300 °C, where they differ by up to 2.17 eV, or 224% of its mean size."}, "SiHCl3": {"reaction": "5/2 HfSi(s) + SiHCl3(g) → 7/4 HfSi2(s) + 3/4 HfCl4(g) + 1/2 H2(g)", "electronic energy, and free energy at 200, 300 and 400 °C with each gas at 1 bar, in eV": {"rev-vdW-DF2": [-0.91, -1.11, -1.15, -1.18], "r²SCAN+rVV10": [-0.71, -0.92, -0.95, -0.99], "optB88-vdW": [-0.93, -1.14, -1.17, -1.21], "RPBE": [-0.88, -1.08, -1.11, -1.15]}, "agreement": "The functionals agree on the sign at 300 °C, where they differ by up to 0.22 eV, or 20% of its mean size."}, "H2": "none"}, "decomposition_in_the_gas": {"method": "Single points in Gaussian bases in our DFT code, on PBE0-D3(BJ) structures, for the single steps that a search with the learned potential OrbMol-v2 found likeliest. Saddles have transition-state theory's rates, and bonds that break without one a ceiling, from rejoining at every collision. The rates are for 10 Pa of the vapour in 100 Pa of N2, and are forward ones alone, so less is lost where the products rejoin. Surfaces, chains and routes of several steps aren't counted, and can be far faster. Against 5 measured rates of silanes' and aluminium alkyls' eliminations at high pressure, the rates were off by a mean factor of 18.1 in ωB97M-V, 19.8 in PBE0-D3(BJ) and 86.0 in r²SCAN-D4. As free-energy barriers, in ωB97M-V, 8 differences between them of over 0.2 eV (0.68 on average) were 29% off, and 100% had the right sign. So ωB97M-V missed our pass mark (tenfold, with differences under 50% off and 85% right in sign). No transition metal's rate was checked, nor the slowing at low pressure. These rates aren't in the simulation.", "HfF4": {"fastest_at_400_°C": "HfF4 → HfF3 + F", "doubts": ["Some of these results are doubtful; see the notes after them."], "log10 of a ceiling on the calculated channels' forward rate per second at 200, 300 and 400 °C": {"ωB97M-V": [-55.9, -43.1, -34.3], "PBE0-D3(BJ)": [-54.0, -41.6, -33.0], "r²SCAN-D4": [-55.5, -42.9, -34.1], "ωB97M(2)": [-55.4, -42.7, -33.9], "CCSD(T)": [-57.0, -43.9, -35.0]}, "notes_on_the_results": {"doubts": ["The splitting of Hf2F8 isn't counted as decomposition. In ωB97M-V, 4.24% of the formula units in 10 Pa are single HfF4 at 100 °C, and 100% at 400 °C. The total lacks their reactions with each other, and the oligomers' own channels."]}}, "SiHCl3": {"fastest_at_400_°C": "SiHCl3 → SiCl2 + HCl", "log10 of the calculated channels' forward rate per second at 200, 300 and 400 °C": {"ωB97M-V": [-18.0, -12.5, -8.6], "PBE0-D3(BJ)": [-16.2, -11.0, -7.4], "r²SCAN-D4": [-15.6, -10.5, -7.0], "ωB97M(2)": [-18.8, -13.1, -9.2], "CCSD(T)": [-18.4, -12.8, -8.9]}}, "H2": {"fastest_at_400_°C": "H2 → 2 H", "log10 of a ceiling on the calculated channels' forward rate per second at 200, 300 and 400 °C": {"ωB97M-V": [-39.8, -31.6, -25.8], "PBE0-D3(BJ)": [-38.0, -30.1, -24.5], "r²SCAN-D4": [-39.4, -31.3, -25.6], "ωB97M(2)": [-39.8, -31.6, -25.8], "CCSD(T)": [-40.2, -31.9, -26.1]}}}}, "simulated_growth": {"about": "Simulated every 25 °C. Growth is the metal's atoms a nm² in the last cycle, and counts from 0.15. It's unlimited, as in chemical vapour deposition, if it's over 30 or if a dose of the precursor by itself still deposits over a quarter as much after 200 to 1,900 s of it, on the shared steps, which lack any traps or routes that this cycle's add. That deposit may then still be changing, by tenfold or more. What one reactant deposits otherwise is named at about that share, and etching is a net loss of the metal. Such rates assume an endless supply of gas. Self-limited growth needn't be saturated, since the cycle may clear the residues that stop a reactant by itself. A window is where growth is self-limited, the metal's share of the deposit is within 9 at.% of the film's, the precursor doesn't go on depositing with its residues, and no foreign solid is named. One is named only if it's favoured at the end of every dose (in unlimited growth, of the precursor's), among the elements and the incomplete set of compounds, nearly all binary, that were calculated. The face also has to hold over one atom a nm² of each of its foreign elements, even if only in whole ligands, so a solid may be favoured within a window too. Of several, the one that gains most for each of its atoms is named, though another may be more stable. All four functionals put every checked deposition from a halide, a carbonyl or RuO4 too far uphill, by about half of its enthalpy's mean size, so a lack of growth, or etching, may be false even where they agree.", "doubt": "In rev-vdW-DF2 HfF4's dose is over 10,000 times its vapour pressure at 50 to 225 °C, so it would probably just condense there. The model doesn't let it, so any growth there may be false.", "rev-vdW-DF2": {"outcomes": {"50 °C": "no growth of HfSi, with solid HfCl3 favoured", "75 to 550 °C": "no growth of HfSi", "575 to 650 °C": "etching"}, "°C": [100, 150, 200, 250, 300, 350, 400], "Hf in a cycle": [0, 0, 0, 0, 0, 0, 0], "Si in a cycle": [0.0086, 0, 0, 0, 0, 0, 0], "Hf from the precursor alone": [0, 0, 0, 0, 0, 0, 0], "still_changing_in_the_last_cycle": "100 °C", "at_400_°C_where_the_cycles_give_no_growth": {"left_on_each_nm2": {"Cl*": 2.7}, "most_limiting_step": "SiCl3* + F* → SiCl3F*, in the dose and purge of SiHCl3. Its barrier on the bare face is 1.93 eV. Made ten times faster both ways, it raises the growth a few cycles later from 5.7e-05 to 0.00039, the most of 26 tried that pile up no residue. Over the last 20 of 200 more cycles the mean growth is 0.0004 with that haste, and 5.7e-05 without."}}, "r²SCAN+rVV10": {"°C": [100, 150, 200, 250, 300, 350, 400], "Hf in a cycle": [0, 0, 0, 0, 0, 0.023, 0.17], "Si in a cycle": [0, 0, 0, 0, 0, 0.024, 0.17], "Hf from the precursor alone": [0, 0, 0, 0, 0, 0, 0], "still_changing_in_the_last_cycle": "175 to 200 °C", "at_375_°C_where_the_cycles_give_no_growth": {"left_on_each_nm2": {"HfF3*": 3.6, "Si*": 3.0, "Cl*": 2.7, "HfF2*": 0.17}, "most_limiting_step": "HfF4* + SiCl3* → HfF3* + SiCl3F*, in the dose and purge of SiHCl3. Its barrier on the bare face is 2.18 eV. Made ten times faster both ways, it raises the growth a few cycles later from 0.067 to 0.25, the most of 17 tried that pile up no residue. Over the last 20 of 200 more cycles the mean growth is 0.25 with that haste, and 0.067 without."}}, "optB88-vdW": {"outcomes": {"50 to 150 °C": "no growth of HfSi, with solid HfCl3 favoured", "175 to 525 °C": "no growth of HfSi", "550 to 650 °C": "etching"}, "°C": [100, 150, 200, 250, 300, 350, 400], "Hf in a cycle": [0, 0, 0, 0, 0, 0, 0], "Si in a cycle": [0, 0, 0, 0, 0, 0, 0], "Hf from the precursor alone": [0, 0, 0, 0, 0, 0, 0], "at_400_°C_where_the_cycles_give_no_growth": {"left_on_each_nm2": {"Cl*": 3.5}, "most_limiting_step": "Cl* + H* → HCl(g), in the dose and purge of SiHCl3. Its barrier on the bare face is 2.07 eV. Made ten times faster both ways, it raises the growth a few cycles later from 0.0001 to 0.0012, the most of 26 tried that pile up no residue. Over the last 20 of 200 more cycles the mean growth is 0.0013 with that haste, and 0.0001 without."}}, "RPBE": {"outcomes": {"50 to 250 °C": "no growth of HfSi", "275 to 300 °C": "no growth of HfSi; a dose converts or removes nearly all of the main solid within reach, so the amounts may depend on that assumed depth", "325 to 650 °C": "no growth of HfSi"}, "°C": [100, 150, 200, 250, 300, 350, 400], "Hf in a cycle": [0, 0, 0, 0, 0, 0, 0], "Si in a cycle": [0.023, 0.01, 0.036, 0.0076, 0, 0, 0], "Hf from the precursor alone": [0, 0, 0, 0, 0, 0, 0], "still_changing_in_the_last_cycle": "100 to 275 °C", "at_400_°C_where_the_cycles_give_no_growth": {"left_on_each_nm2": {"Si*": 3.7}}}, "rev-vdW-DF2, if every adsorbate crowds every other": {"50 to 175 °C": "no growth of HfSi, with solid HfCl3 favoured", "200 to 250 °C": "no growth of HfSi", "275 to 300 °C": "no growth of HfSi; a dose converts or removes nearly all of the main solid within reach, so the amounts may depend on that assumed depth", "325 to 525 °C": "no growth of HfSi", "550 to 575 °C": "no growth of HfSi; a dose converts or removes nearly all of the main solid within reach, so the amounts may depend on that assumed depth", "600 °C": "etching; a dose converts or removes nearly all of the main solid within reach, so the amounts may depend on that assumed depth", "625 to 650 °C": "etching"}, "rev-vdW-DF2, if a metal atom can join or leave the film with one halogen, as at a kink": {"50 °C": "no growth of HfSi, with solid HfCl3 favoured", "75 to 325 °C": "no growth of HfSi", "350 to 450 °C": "etching", "475 to 650 °C": "etching; a dose converts or removes nearly all of the main solid within reach, so the amounts may depend on that assumed depth"}}, "one_simulated_cycle": {"about": "Cycle 19 of rev-vdW-DF2's simulation at 400 °C, on each nm². Only the largest amounts are given.", "doses": [{"dose": "HfF4", "gases_given_off_less_taken_up": {}, "left_after_its_purge": {"Cl*": 2.7}, "change_in_solids": {}}, {"dose": "SiHCl3", "gases_given_off_less_taken_up": {"SiHCl3(g)": -18000, "SiCl2(g)": 18000, "HCl(g)": 18000, "H2(g)": 2.8, "SiCl4(g)": 0.66, "SiH2Cl2(g)": 0.17}, "left_after_its_purge": {"Cl*": 7.2}, "change_in_solids": {}}, {"dose": "H2", "gases_given_off_less_taken_up": {"HCl(g)": 4.5, "H2(g)": -2.3}, "left_after_its_purge": {"Cl*": 2.7}, "change_in_solids": {}}]}, "simulated_window_up_to_400_°C": {"rev-vdW-DF2": "none", "r²SCAN+rVV10": "400 °C", "optB88-vdW": "none", "RPBE": "none", "agreement": "The functionals disagree on whether there is one.", "rev-vdW-DF2, if every adsorbate crowds every other": "none", "rev-vdW-DF2, if the steps whose tops weren't found have no barrier": "none", "rev-vdW-DF2, if a metal atom can join or leave the film with one halogen, as at a kink": "none"}}